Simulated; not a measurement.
{"formula": "LaMg2GaSn", "space_group": "I4mm", "property": "electric field gradients and quadrupole couplings", "method": {"name": "r²SCAN", "program": "dft", "known_error": "In our tests on 74 crystals, 83 quadrupole couplings of various elements lay typically 10% from the measured ones, and within 25% four times in five, though small ones can be far off."}, "notes": ["The gradients are for atoms at rest. Vzz is the tensor's principal value of largest size. A coupling is the size of eQVzz/h, for the isotope's tabulated quadrupole moment Q (Stone, IAEA, INDC(NDS)-0833, 2021).", "Spin–orbit coupling is left out, which can move the gradients at and beside Sn. In our tests it moved some heavy elements' by next to nothing, and Bi's in Bi₂Se₃ by over half."], "caution": "Some of these results are doubtful; see the notes after them.", "values": {"sites": {"La": {"Vzz_1e21_V_per_m2": 5.27, "asymmetry": 0.0, "isotope": "139La", "quadrupole_coupling_size_MHz": 26.2, "highest_NQR_line_MHz": 5.62}, "Mg": {"Vzz_1e21_V_per_m2": 0.53, "asymmetry": 0.87, "isotope": "25Mg", "quadrupole_coupling_size_MHz": 2.56, "highest_NQR_line_MHz": 0.692}, "Ga": {"Vzz_1e21_V_per_m2": 3.96, "asymmetry": 0.0, "Vzz_axis": "along c (towards a neighbouring Sn)", "isotope": "69Ga", "quadrupole_coupling_size_MHz": 16.4, "highest_NQR_line_MHz": 8.2}, "Sn": {"Vzz_1e21_V_per_m2": 10.6, "asymmetry": 0.0}}}, "structure": {"cell": {"a": 4.516, "c": 12.128}, "sites": [["La", "2a", 0, 0, 0], ["Mg", "4b", 0, 0.5, 0.2394], ["Ga", "2a", 0, 0, 0.6109], ["Sn", "2a", 0, 0, 0.3919]], "relaxed_in": "r²SCAN", "starting_structure": "a calculated one from the Open Quantum Materials Database"}, "ground_state": {"method": "r²SCAN", "program": "dft", "energy_above_hull_meV_per_atom": 20, "magnetic_order": "none"}, "notes_on_the_results": {"notes": ["By Löwdin's projections, Ga's p orbital along the axis of Vzz holds 0.93 electrons, and the two across it 1.10 each on average. These counts move charge from anions to cations, so they compare only between sites with like neighbours, and to about 0.03 electron. In our tests an imbalance of under 0.2 electron followed the gradient poorly.", "At La, Mg and Sn, a coarser mesh of k-points may change the gradient by up to a quarter, or by 0.04 × 10²¹ V/m² where it is small.", "Where the asymmetry is near 1, Vzz's sign and axis say little."]}, "run_times": {"this_property": ["r²SCAN single point with electric field gradients, 2 runs (5 atoms): 24 s (1,600 k-points) and 41 s (3,200 k-points) on 4 vCPUs (AMD EPYC).", "r²SCAN single point (5 atoms, 800 k-points): 22 s on 4 vCPUs (AMD EPYC).", "Together these used 5.8 vCPU-minutes."]}}